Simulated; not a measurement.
{"formula": "Tl3PrY2Te6", "space_group": "C2/m", "property": "band gap", "method": {"name": "HSE06, without phonons or spin–orbit coupling, but for the values that name the coupling", "program": "our DFT code", "known_error": "In our tests on six semiconductors with 4f electrons in the core, HSE06's gap was narrower than the measured one, mostly an edge of absorption, by 0.35 eV on average and by up to 0.6."}, "notes": ["Real 4f levels can lie within the gap, and absorb light below it.", "Coordinates of k are in the reciprocal axes of the conventional cell.", "The remaining notes are on the crystal's structure and ground state.", "Pr is calculated as trivalent, with its 4f electrons held in the core, so their moment and levels are left out. Its PAW file is pslibrary's, regenerated with an added f projector that was set by agreement with VASP.", "The ground state's values with spin–orbit coupling are our DFT code's without it, plus the changes that VASP finds in r²SCAN, since our DFT code can't add it with our PAW files that hold 4f electrons in the core."], "caution": "The crystal's structure or ground state is in some doubt; see the notes after the results.", "values": {"band_gap_eV": 0.98, "gap_type": "indirect", "valence_top_at": "zone-boundary point k = (0, 0, 0.5)", "conduction_bottom_at": "zone-boundary point k = (0.5, 0.5, −0.5)", "least_direct_gap_eV": 1.69, "least_direct_gap_at": "zone-boundary point k = (0, 0, 0.5)", "band_gap_with_spin_orbit_eV": 0.87, "least_direct_gap_with_spin_orbit_eV": 1.49}, "structure": {"cell": {"a": 7.734, "b": 13.391, "c": 8.481, "beta": 107.69}, "sites": [["Tl", "2a", 0, 0, 0], ["Tl", "4g", 0, 0.3367, 0], ["Pr", "2d", 0, 0.5, 0.5], ["Y", "4h", 0, 0.1672, 0.5], ["Te", "4i", 0.2295, 0, 0.7169], ["Te", "8j", 0.2446, 0.3288, 0.7199]], "relaxed_in": "r²SCAN+rVV10", "starting_structure": "a calculated one from the Alexandria database"}, "ground_state": {"method": "r²SCAN+rVV10", "program": "our DFT code", "energy_above_hull_meV_per_atom": 3, "band_gap_eV": 0.75, "band_gap_with_spin_orbit_eV": 0.64, "magnetic_order_without_4f_moments": "none"}, "notes_on_the_results": {"notes": ["The gap with spin–orbit coupling is HSE06's, less the 0.11 eV that the coupling takes from the gap in VASP's r²SCAN on this structure. That is only an estimate, and may be too wide, since VASP's band edges weren't searched for. The least direct gap with it is estimated in the same way. The coupling can't be added in our DFT code, since our PAW files with 4f electrons in the core are only scalar-relativistic.", "The remaining notes are on the crystal's structure and ground state.", "The ground state's band edges weren't searched for again with spin–orbit coupling, so its gap with that may be too wide."]}, "run_times": {"this_property": ["Our DFT code, HSE06 single point with band energies (12 atoms, 36 k-points, bands at 5 k-points): 2.3 min on 32 vCPUs (Intel Xeon)."]}}